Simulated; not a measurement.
{"formula": "PtAl", "space_group": "P2_13", "property": "surface energy and work function", "of": {"face": "(1 1 1)", "terminations": ["3 Al, with 3 Pt at 0.88 Å beneath it as cut", "Pt, with Al at 0.19 Å beneath it as cut"]}, "method": {"name": "r²SCAN on a slab", "program": "dft", "known_error": "In our r²SCAN tests, work functions were 0.2 eV too low on average and up to 0.7 (37 faces of 16 crystals), and five elements' mean surface energies within 21% of measurement; compounds' are untested."}, "notes": ["The surface stress is rough: in our test on one face of a metal, it went from 0.8 to 1.9 N/m with the mesh and the thickness.", "The cut breaks 31.5 Pt–Al (2.60 to 2.63 Å), 14.6 Al–Al (3.02 Å) and 14.6 Pt–Pt (3.02 Å) bonds per nm², for the two new faces together.", "The slab's two sides differ, so its energy and stress are their means, and any pair of numbers is in the order of the terminations.", "The slab is bare and stoichiometric. A learned potential (PET-OMat) chose its cut and starting positions, from which r²SCAN relaxed it, with its middle held. A reconstruction may have been missed, and no other thickness was tried.", "The values leave out spin–orbit coupling."], "caution": "The crystal's structure or ground state is in some doubt; see the notes after the results.", "values": {"mean_surface_energy_J_per_m2": 2.09, "work_function_eV": [4.46, 4.55], "mean_tensile_surface_stress_averaged_over_directions_N_per_m": 2.1, "outer_atoms_move_out_from_slab_middle_A": [{"Al": -0.14}, {"Pt": -0.23}]}, "structure": {"cell": {"a": 4.879}, "sites": [["Pt", "4a", 0.0951, 0.0951, 0.0951], ["Al", "4a", 0.4059, 0.4059, 0.4059]], "relaxed_in": "r²SCAN", "starting_structure": "a calculated one from the Materials Project", "slab": {"atoms": 32, "thickness_A": 11.3, "surface_cell": {"a": 6.9, "b": 6.9, "gamma": 60.0}}}, "ground_state": {"method": "r²SCAN", "program": "dft", "energy_above_hull_meV_per_atom": 0, "magnetic_order": "none"}, "notes_on_the_results": {"notes": ["Another cut of this face gives 2.05 J/m², as the mean of its two sides.", "The remaining notes are on the crystal's structure and ground state.", "Learned potentials relaxed some other structures of this formula and put them higher, and DFT didn't calculate them, so one may still be lower.", "Spin–orbit coupling takes the ground state's density of states at the Fermi level from 0.14 to 0.17 per eV per atom."]}, "run_times": {"this_property": ["The learned potential PET-OMat, first guess at the structure, which DFT may not use (8 atoms): 7 s on 4 vCPUs (AMD EPYC).", "The learned potential PET-OMat, screening and relaxations of candidate slabs, 3 runs (at most 112 atoms): from 35 s (1 face) to 1.7 min (8 faces) on 16 vCPUs (AMD EPYC), summing to 3.4 min.", "r²SCAN relaxation in a fixed cell, 5 runs (cell with vacuum): from 87 s (24 atoms, 48 k-points, 4 steps) to 2.2 min (32 atoms, 36 k-points, 4 steps) on 16 vCPUs, summing to 9.0 min.", "r²SCAN single point, 5 runs (cell with vacuum): from 21 s (32 atoms, 64 k-points) to 42 s (24 atoms, 96 k-points) on 16 vCPUs (AMD EPYC), summing to 2.5 min.", "r²SCAN single point, 3 runs (8 atoms): from 55 s (1,536 k-points) to 1.8 min (1,824 k-points) on 4 vCPUs, summing to 4.2 min.", "Together these used 4.3 vCPU-hours.", "These runs were for 5 cuts of its faces together."]}}